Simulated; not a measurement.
{"formula": "Sr2MgPd4Sn3", "space_group": "P-4m2", "property": "relaxed structure and formation energy", "method": {"name": "r²SCAN", "program": "dft", "known_error": "On alloys and other crystals with few anions or none in our tests, it missed measured formation enthalpies by 0.05 eV per atom and volumes by 1.5% on average. Its competing phases and elements may have used any of our builds. Put on one zero, their energies agreed within 0.13 meV per atom in nine of ten, but about one magnetic run in fifty ended in another state."}, "notes": ["A learned potential took the relaxation's first steps, and DFT finished it. No distortion of lower symmetry was looked for, except any that an order of spins or orbitals brings, so the crystal may be unstable against one.", "The values with spin–orbit coupling rest on a further run, with no atom moved. All the others leave it out.", "The hull is built from a list of measured and predicted phases of these elements, in the same method. Most of those were relaxed by a learned potential and then loosely by DFT, which in a few left the potential's cell as it was.", "In our tests the cohesive energies of 22 transition metals missed by 0.4 eV per atom on average, and a compound carries its elements' errors in proportion.", "The states at the Fermi level are averaged over about 0.1 eV.", "A label such as Pd1 counts that element's sites, in the structure's order.", "Our list of phases has no other structure of this formula, so none was compared.", "r²SCAN puts grey tin, the reference for Sn, about 0.1 eV per atom too far below white tin, the metal (against the real difference in Mehl et al., arXiv:2010.07168). So a metal's formation energy can be about 0.1 eV too high for each Sn atom, as our fit to measured intermetallics also finds, with a wide scatter. That changes its energy above the hull only where elemental Sn is a competing phase."], "values": {"formation_energy_eV_per_atom": -0.743, "energy_above_hull_meV_per_atom": 17, "cohesive_energy_eV_per_atom": 3.89, "band_gap_eV": 0.0, "states_at_fermi_level_per_eV_per_atom": 0.52, "unenhanced_sommerfeld_coefficient_mJ_per_K2_per_mol_of_atoms": 1.21, "density_g_per_cm3": 7.09, "volume_Å3_per_atom": 23.0, "magnetic_order": "none", "formation_energy_with_spin_orbit_eV_per_atom": -0.739, "band_gap_with_spin_orbit_eV": 0.0, "states_at_fermi_level_with_spin_orbit_per_eV_per_atom": 0.52, "dimensions_of_bonding": 3, "is_polar": false, "nearest_neighbours_Å": {"Pd–Sn": 2.65, "Mg–Pd": 2.7, "Sr–Pd": 3.49}, "neighbours": {"Sr": "8 Pd (4 at 3.49 and 4 at 3.54 Å), 6 Sn (4 at 3.50 and 2 at 3.61 Å) and 2 Mg at 3.61 Å [1 more Sn at 3.95 Å]", "Mg": "4 Pd at 2.70 Å, 4 Sn at 3.26 Å and 4 Sr at 3.61 Å [distorted cuboctahedron]", "Pd1 and Pd2": "4 Sn at 2.67 Å, 4 Pd at 3.26 Å and 4 Sr at 3.49 Å", "Pd3": "3 Sn (1 at 2.65 and 2 at 2.70 Å), 2 Mg at 2.70 Å and 4 Sr at 3.54 Å", "Sn1": "4 Pd at 2.70 Å, 4 Mg at 3.26 Å and 4 Sr at 3.61 Å [distorted cuboctahedron]", "Sn2": "5 Pd (1 at 2.65 and 4 at 2.67 Å) and 4 Sr at 3.50 Å [1 more Sr at 3.95 Å]"}, "lowest_mixture_of_other_formulas": [{"formula": "SrPd2Sn2", "space_group": "P2_1/m", "share_of_atoms": 0.5, "formation_energy_eV_per_atom": -0.747, "structure_is_from": "OQMD"}, {"formula": "SrPdSn", "space_group": "P2_1/c", "share_of_atoms": 0.3, "formation_energy_eV_per_atom": -0.808, "structure_is_from": "Alexandria"}, {"formula": "MgPd", "space_group": "Pm-3m", "share_of_atoms": 0.2, "formation_energy_eV_per_atom": -0.717, "structure_is_from": "the Materials Project"}], "energy_above_that_mixture_meV_per_atom": 17}, "structure": {"cell": {"a": 4.617, "c": 10.786}, "sites": [["Sr", "2g", 0, 0.5, 0.2578], ["Mg", "1a", 0, 0, 0], ["Pd", "1c", 0.5, 0.5, 0.5], ["Pd", "1d", 0, 0, 0.5], ["Pd", "2g", 0, 0.5, 0.8702], ["Sn", "1b", 0.5, 0.5, 0], ["Sn", "2g", 0, 0.5, 0.6244]], "relaxed_in": "r²SCAN", "before_relaxation": {"source": "a calculated one from the Alexandria database", "space_group": "P-4m2", "cell": {"a": 4.688, "c": 10.701}, "sites": [["Sr", "2g", 0, 0.5, 0.2584], ["Mg", "1a", 0, 0, 0], ["Pd", "1c", 0.5, 0.5, 0.5], ["Pd", "1d", 0, 0, 0.5], ["Pd", "2g", 0, 0.5, 0.8722], ["Sn", "1b", 0.5, 0.5, 0], ["Sn", "2g", 0, 0.5, 0.6231]]}}, "notes_on_the_results": {"notes": ["The formation energy is relative to fcc Sr (ferromagnetic in r²SCAN, unlike the real metal; the moments lower that metal by about 8 meV per Sr atom), hcp Mg, fcc Pd (ferromagnetic in r²SCAN, unlike the real metal; the moments lower that metal by about 10 meV per Pd atom) and grey Sn.", "The relaxed crystal is itself among the listed phases, one from Alexandria.", "No lower state came from starting with parallel or opposed spins."]}, "run_times": {"relaxation_and_ground_state": ["The learned potential PET-MAD, first guess at the structure, which DFT may not use (10 atoms): 9 s on 4 vCPUs (Intel Xeon).", "r²SCAN single point, 10 runs (10 atoms): from 17 s (144 k-points, light settings) to 36 s (384 k-points) on 4 vCPUs (AMD EPYC), summing to 4.2 min.", "r²SCAN single point, 2 runs (20 atoms, 72 k-points, spin-polarised, light settings): 17 to 28 s each on 16 vCPUs (AMD EPYC).", "r²SCAN relaxation (10 atoms, 192 k-points, 5 steps): 19 s on 16 vCPUs (Intel Xeon).", "r²SCAN single point with band energies (10 atoms, 196 k-points, bands at 111 k-points): 19 s on 16 vCPUs (AMD EPYC).", "r²SCAN single point with density of states (10 atoms, 147 k-points, 1,176-point k-mesh for the density of states): 13 s on 16 vCPUs (AMD EPYC).", "r²SCAN+SOC single point with density of states (10 atoms, 147 k-points, 1,176-point k-mesh for the density of states): 90 s on 16 vCPUs (Intel Xeon).", "Together these used 67 vCPU-minutes."]}}